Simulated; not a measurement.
{"formula": "TiPd9Zn2", "space_group": "P4/mmm", "property": "orbital make-up of the electronic states", "method": {"name": "r²SCAN, with Löwdin's projections of the states", "program": "our DFT code", "known_error": "In our tests on 61 crystals, our DFT code and VASP agreed within 0.05 eV on a centre and 1 point on a share nine times in ten, but another choice of orbitals often changes a share by 10 to 60% of itself, and typically moves a centre by 0.1 eV, or by 0.3 for an early metal's d and 0.7 for a metal's p."}, "notes": ["Our DFT code projects the states on free atoms' orbitals, made orthogonal by Löwdin's method, and our own script averages over energy, so counts and shares are approximate.", "A shell's centre is the mean energy of the middle 80% of its filled states, over all its element's atoms, and its marks are the means around their 10% and 90% points. Its count includes its share of the bonds, so a formally empty shell has one too.", "In our tests against measurement (in arXiv:1505.05245 and arXiv:2007.11150), r²SCAN put the d states of Zn and Cd 1.6 to 3.2 eV too high.", "Energies are from the Fermi level, and states are counted down to −12 eV, or −17 for Ti 3d and Zn 3d. A shell may have gaps between its marks, so its centre is a mean and needn't be a level. Weight in a distant band can pull a mark far out, and the centre too.", "Densities of states are of both spins, and are converged to about 5%, except beside narrow peaks and in dips. Those at the Fermi level are averaged over about 0.1 eV, so beside a steep edge they take in its tail.", "The rest of the states lies in shells that aren't named, such as most elements' outer s, or in no orbital, as between the atoms. Most metals' empty p shells aren't projected on, so their neighbours' counts and shares take in part of that weight."], "structure": {"cell": {"a": 3.878, "c": 11.661}, "sites": [["Ti", "1a", 0, 0, 0], ["Pd", "1c", 0.5, 0.5, 0], ["Pd", "2e", 0, 0.5, 0.5], ["Pd", "2h", 0.5, 0.5, 0.3311], ["Pd", "4i", 0, 0.5, 0.1648], ["Zn", "2g", 0, 0, 0.3377]], "relaxed_in": "r²SCAN", "starting_structure": "a calculated one from the Alexandria database"}, "values": {"filled_shells": {"Ti 3d": {"electrons_per_atom": 2.7, "centre_eV": -2.49, "lower_mark_eV": -4.8, "upper_mark_eV": -0.3}, "Pd 4d": {"electrons_per_atom": 9.4, "centre_eV": -2.74, "lower_mark_eV": -4.7, "upper_mark_eV": -0.8}, "Zn 3d": {"electrons_per_atom": 10.0, "centre_eV": -6.88, "lower_mark_eV": -7.0, "upper_mark_eV": -6.3}}, "states_at_the_fermi_level_per_eV_per_atom": 0.84, "mean_states_per_eV_per_atom_in_ranges_from_the_fermi_level": {"−1.5 to 0 eV": 1.24, "−0.3 to 0 eV": 1.15, "0 to 0.3 eV": 0.57, "0 to 1.5 eV": 0.43}, "shares_at_the_fermi_level_percent": {"Pd 4d": 77, "Ti 3d": 7, "the rest": 16}, "states_at_the_fermi_level_per_eV_per_atom_of_its_element": {"Ti 3d": 0.7, "Pd 4d": 0.86, "Zn 3d": 0.014}}, "ground_state": {"method": "r²SCAN", "program": "our DFT code", "energy_above_hull_meV_per_atom": 38, "magnetic_order": "none"}, "notes_on_the_results": {"notes": ["Within 1.5 eV of the Fermi level the density of states, per eV and atom and averaged over about 0.1 eV, is highest (2.10) at the lower end of that range. Within 1.5 eV of the Fermi level it is lowest (0.15) at +0.80 eV."]}, "run_times": {"this_property": ["Our DFT code, r²SCAN single point with density of states (12 atoms, 243 k-points, 1,734-point k-mesh for the density of states): 25 s on 16 vCPUs (AMD EPYC)."]}}